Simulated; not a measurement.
{"formula": "HfFeCo2B", "space_group": "P4/mmm", "property": "orbital make-up of the electronic states", "method": {"name": "r²SCAN, with Löwdin's projections of the states", "program": "our DFT code", "known_error": "In our tests on 61 crystals, our DFT code and VASP agreed within 0.05 eV on a centre and 1 point on a share nine times in ten, but another choice of orbitals often changes a share by 10 to 60% of itself, and typically moves a centre by 0.1 eV, or by 0.3 for an early metal's d and 0.7 for a metal's p."}, "notes": ["Our DFT code projects the states on free atoms' orbitals, made orthogonal by Löwdin's method, and our own script averages over energy, so counts and shares are approximate.", "A shell's centre is the mean energy of the middle 80% of its filled states, over all its element's atoms, and its marks are the means around their 10% and 90% points. Its count includes its share of the bonds, so a formally empty shell has one too.", "Energies are from the Fermi level, and states are counted down to −12 eV, or −17 for Hf 5d and B 2p. A shell may have gaps between its marks, so its centre is a mean and needn't be a level. Weight in a distant band can pull a mark far out, and the centre too.", "Densities of states are of both spins, and are converged to about 5%, except beside narrow peaks and in dips. Those at the Fermi level are averaged over about 0.1 eV, so beside a steep edge they take in its tail.", "The rest of the states lies in shells that aren't named, such as most elements' outer s, or in no orbital, as between the atoms. Most metals' empty p shells aren't projected on, so their neighbours' counts and shares take in part of that weight.", "These states are calculated without spin–orbit coupling, which would split Hf 5d.", "The remaining notes are on the crystal's structure and ground state.", "r²SCAN puts the magnetic metals Cr, Fe and Co too low in energy beside many of their compounds, so one that has been made can seem unstable, most of all where that element is among its competing phases.", "r²SCAN can give a metal moments that are too large, or that the real one lacks, and can choose the wrong order."], "caution": "The crystal's structure or ground state is in some doubt; see the notes after the results.", "values": {"filled_shells": {"Hf 5d": {"electrons_per_atom": 3.0, "centre_eV": -3.2, "lower_mark_eV": -5.9, "upper_mark_eV": -1.5}, "Fe 3d": {"electrons_per_atom": 6.9, "centre_eV": -2.38, "lower_mark_eV": -4.7, "upper_mark_eV": -0.9}, "Co 3d": {"electrons_per_atom": 7.9, "centre_eV": -2.43, "lower_mark_eV": -4.6, "upper_mark_eV": -1.0}, "B 2p": {"electrons_per_atom": 2.8, "centre_eV": -4.94, "lower_mark_eV": -6.6, "upper_mark_eV": -2.4}}, "states_at_the_fermi_level_per_eV_per_atom": 0.46, "mean_states_per_eV_per_atom_in_ranges_from_the_fermi_level": {"−1.5 to 0 eV": 0.82, "−0.3 to 0 eV": 0.23, "0 to 0.3 eV": 0.81, "0 to 1.5 eV": 0.74}, "shares_at_the_fermi_level_percent": {"Co 3d": 55, "Fe 3d": 20, "B 2p": 9, "Hf 5d": 6, "the rest": 11}, "states_at_the_fermi_level_per_eV_per_atom_of_its_element": {"Hf 5d": 0.13, "Fe 3d": 0.46, "Co 3d": 0.62, "B 2p": 0.2}}, "structure": {"cell": {"a": 3.825, "c": 3.877}, "sites": [["Hf", "1a", 0, 0, 0], ["Fe", "1c", 0.5, 0.5, 0], ["Co", "2e", 0, 0.5, 0.5], ["B", "1d", 0.5, 0.5, 0.5]], "relaxed_in": "r²SCAN", "starting_structure": "a calculated one from the Alexandria database"}, "ground_state": {"method": "r²SCAN", "program": "our DFT code", "energy_above_hull_meV_per_atom": 269, "magnetic_order": "ferromagnetic", "kind_of_order_is_decided_in_this_method": false}, "notes_on_the_results": {"notes": ["Within 1.5 eV of the Fermi level the density of states, per eV and atom and averaged over about 0.1 eV, is highest (1.86) at the lower end of that range. Within 1.5 eV of the Fermi level it is lowest (0.14) at −0.35 eV.", "The remaining notes are on the crystal's structure and ground state.", "The magnetic order is undecided, since the lowest states are too close to rank with confidence."]}, "run_times": {"this_property": ["Our DFT code, r²SCAN single point with density of states (5 atoms, 9×9×9 k-mesh, 17×17×17 k-mesh for the density of states, spin-polarised): 34 s on 16 vCPUs (Intel Xeon)."]}}